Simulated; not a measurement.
{"formula": "BaMgBiF", "space_group": "P4/nmm", "property": "relaxed structure and formation energy", "method": {"name": "r²SCAN+rVV10", "program": "our DFT code", "known_error": "On compounds with a large volume per atom in our tests, it missed measured formation enthalpies by 0.06 eV per atom and volumes by 1.7% on average. Its competing phases and elements may have used one too. Put on one zero, their energies agreed within 0.13 meV per atom in nine of ten, but about one magnetic run in fifty ended in another state."}, "notes": ["A learned potential took the relaxation's first steps, and DFT finished it. No distortion of lower symmetry was looked for, except any that an order of spins or orbitals brings, so the crystal may be unstable against one.", "The values with spin–orbit coupling rest on a further run, with no atom moved. All the others leave it out. In our tests on six compounds, our DFT code and VASP differed by 0.01 eV per atom on average in the coupling's effect on the formation energy.", "The hull is built from a list of measured and predicted phases of these elements, in the same method. Most of those were relaxed by a learned potential and then loosely by DFT, which in a few left the potential's cell as it was.", "Without spin–orbit coupling, which lowers free atoms of Tl, Pb, Bi and Po, the cohesive energy is too high.", "The formation energy is relative to bcc Ba, hcp Mg, rhombohedral Bi and F₂ molecules.", "Our list of phases has no other structure of this formula, so none was compared.", "Without spin–orbit coupling, the gap in r²SCAN+rVV10 of a compound of Pb, Bi or Po can be far wider than the real one, as it is in PbTe and Bi₂Te₃.", "With spin–orbit coupling a gap in r²SCAN+rVV10 is usually too narrow, so it needn't be nearer the real one than the gap without."], "structure": {"origin_choice": 2, "cell": {"a": 4.656, "c": 9.748}, "sites": [["Ba", "2c", 0.25, 0.25, 0.3655], ["Mg", "2a", 0.75, 0.25, 0], ["Bi", "2c", 0.25, 0.25, 0.8156], ["F", "2b", 0.75, 0.25, 0.5]], "relaxed_in": "r²SCAN+rVV10", "before_relaxation": {"source": "a calculated one, made by putting other elements into a structure from the Materials Project or the Crystallography Open Database and relaxing it with the learned potential PET-OMat", "space_group": "P4/nmm", "origin_choice": 2, "cell": {"a": 4.692, "c": 10.106}, "sites": [["Ba", "2c", 0.25, 0.25, 0.3614], ["Mg", "2a", 0.75, 0.25, 0], ["Bi", "2c", 0.25, 0.25, 0.8182], ["F", "2b", 0.75, 0.25, 0.5]]}}, "values": {"formation_energy_eV_per_atom": -2.122, "energy_above_hull_meV_per_atom": 0, "cohesive_energy_eV_per_atom": 3.99, "band_gap_eV": 1.35, "gap_is_direct": true, "least_direct_gap_eV": 1.35, "density_g_per_cm3": 6.12, "volume_Å3_per_atom": 26.42, "magnetic_order": "none", "formation_energy_with_spin_orbit_eV_per_atom": -2.105, "band_gap_with_spin_orbit_eV": 0.79, "least_direct_gap_with_spin_orbit_eV": 0.79, "dimensions_of_bonding": 3, "is_polar": false, "nearest_neighbours_Å": {"Ba–F": 2.67, "Mg–Bi": 2.94}, "neighbours": {"Ba": "4 F at 2.67 Å and 4 Bi at 3.74 Å [1 more Bi at 4.39 Å]", "Mg": "4 Bi at 2.94 Å and 4 Mg at 3.29 Å", "Bi": "4 Mg at 2.94 Å and 4 Ba at 3.74 Å [1 more Ba at 4.39 Å]", "F": "4 Ba at 2.67 Å [FBa₄ tetrahedron, angles 104 to 121°]"}, "lowest_mixture_of_other_formulas": [{"formula": "Ba2MgBi2", "space_group": "Ibam", "share_of_atoms": 0.375, "formation_energy_eV_per_atom": -1.025, "structure_is_by_analogy": true}, {"formula": "Ba2Mg3F10", "space_group": "C2/m", "share_of_atoms": 0.375, "formation_energy_eV_per_atom": -4.036, "structure_is_from": "the Materials Project"}, {"formula": "BaMg2Bi2", "space_group": "P-3m1", "share_of_atoms": 0.25, "formation_energy_eV_per_atom": -0.792, "structure_is_from": "the Materials Project"}], "energy_above_that_mixture_meV_per_atom": -26}, "measured": ["Measured: band gap 0.9 eV (LaOAgS-type (1111) tetragonal, powder, diffuse reflectance)."], "notes_on_the_results": {"notes": ["Through its 4 F, Ba shares edges with 4 Ba, and corners with 4 Ba (Ba–F–Ba 121°). That count leaves out Mg and Bi.", "The relaxed crystal is itself among the listed phases, one from Alexandria.", "No moments survive from a start with parallel spins.", "The band gap is direct, at Γ."]}, "run_times": {"relaxation_and_ground_state": ["The learned potential PET-MAD, first guess at the structure, which DFT may not use (8 atoms): 11 s on 4 vCPUs (Intel Xeon).", "Our DFT code, r²SCAN+rVV10 single point, 3 runs (8 atoms): from 7 s (32 k-points) to 15 s (75 k-points, spin-polarised) on 4 vCPUs (AMD EPYC), summing to 36 s.", "Our DFT code, r²SCAN+rVV10 relaxation (8 atoms, 75 k-points, 6 steps): 19 s on 4 vCPUs (AMD EPYC).", "Our DFT code, r²SCAN+rVV10 single point with band energies, 2 runs (8 atoms, 75 k-points): 10 s (bands at 3 k-points) and 20 s (bands at 58 k-points) on 4 vCPUs (AMD EPYC).", "Our DFT code, r²SCAN+rVV10+SOC single point with band energies (8 atoms, 32 k-points, bands at 9 k-points): 17 s on 4 vCPUs (AMD EPYC).", "Our DFT code, r²SCAN+rVV10+SOC single point with band energies (8 atoms, 32 k-points, with a search for the band edges over many further k-points): 7 s on 16 vCPUs (AMD EPYC).", "Together these used 9.4 vCPU-minutes."]}}